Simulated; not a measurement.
{"formula": "Ba3MgGa3", "space_group": "P6_3/mmc", "property": "orbital make-up of the electronic states", "method": {"name": "r²SCAN, with Löwdin's projections of the states", "program": "our DFT code", "known_error": "In our tests on 61 crystals, our DFT code and VASP agreed within 0.05 eV on a centre and 1 point on a share nine times in ten, but another choice of orbitals often changes a share by 10 to 60% of itself, and typically moves a centre by 0.1 eV, or by 0.3 for an early metal's d and 0.7 for a metal's p."}, "notes": ["Our DFT code projects the states on free atoms' orbitals, made orthogonal by Löwdin's method, and our own script averages over energy, so counts and shares are approximate.", "A shell's centre is the mean energy of the middle 80% of its filled states, over all its element's atoms, and its marks are the means around their 10% and 90% points. Its count includes its share of the bonds, so a formally empty shell has one too.", "Energies are from the Fermi level, and states are counted down to −17 eV. A shell may have gaps between its marks, so its centre is a mean and needn't be a level. Weight in a distant band can pull a mark far out, and the centre too.", "Densities of states are of both spins, and are converged to about 5%, except beside narrow peaks and in dips. Those at the Fermi level are averaged over about 0.1 eV, so beside a steep edge they take in its tail.", "The rest of the states lies in shells that aren't named, such as most elements' outer s, or in no orbital, as between the atoms. Most metals' empty p shells aren't projected on, so their neighbours' counts and shares take in part of that weight.", "The empty d shell of Ba is projected on for the shares, and not for the counts.", "The d shell of Ba is wide enough to take in part of the neighbours' states, so its weight at the Fermi level can be too high.", "These states are calculated without spin–orbit coupling, which would split Ba 5p."], "caution": "The crystal's structure or ground state is in some doubt; see the notes after the results.", "structure": {"cell": {"a": 5.782, "c": 16.329}, "sites": [["Ba", "2b", 0, 0, 0.25], ["Ba", "4f", "1/3", "2/3", 0.602], ["Mg", "2a", 0, 0, 0], ["Ga", "2c", "1/3", "2/3", 0.25], ["Ga", "4f", "1/3", "2/3", 0.1016]], "relaxed_in": "r²SCAN", "starting_structure": "a calculated one from the Alexandria database"}, "values": {"filled_shells": {"Ba 5p": {"electrons_per_atom": 6.0, "centre_eV": -13.93, "lower_mark_eV": -14.3, "upper_mark_eV": -13.7}, "Ga 4s": {"electrons_per_atom": 1.4, "centre_eV": -5.71, "lower_mark_eV": -7.4, "upper_mark_eV": -2.8}, "Ga 4p": {"electrons_per_atom": 2.9, "centre_eV": -1.47, "lower_mark_eV": -6.2, "upper_mark_eV": -0.3}}, "states_at_the_fermi_level_per_eV_per_atom": 0.44, "mean_states_per_eV_per_atom_in_ranges_from_the_fermi_level": {"−1.5 to 0 eV": 0.78, "−0.3 to 0 eV": 0.59, "0 to 0.3 eV": 0.41, "0 to 1.5 eV": 0.41}, "shares_at_the_fermi_level_percent": {"Ba 5d": 47, "Ga 4p": 42, "Ga 4s": 1, "the rest": 9}, "states_at_the_fermi_level_per_eV_per_atom_of_its_element": {"Ba 5d": 0.49, "Ga 4s": 0.013, "Ga 4p": 0.43}}, "ground_state": {"method": "r²SCAN", "program": "our DFT code", "energy_above_hull_meV_per_atom": 85, "magnetic_order": "ferromagnetic"}, "notes_on_the_results": {"notes": ["Within 1.5 eV of the Fermi level the density of states, per eV and atom and averaged over about 0.1 eV, is highest (1.14) at −0.75 eV. It stays above half of that from −1.53 to −0.12 eV, which reaches beyond those 1.5 eV. Within 1.5 eV of the Fermi level it is lowest (0.31) at +0.35 eV.", "The remaining notes are on the crystal's structure and ground state.", "The crystal's relaxation moved far from the starting structure.", "The crystal's relaxation began in space group Cmcm with 14 atoms in the primitive cell, and ended within 0.03 Å of the higher symmetry of space group P6_3/mmc.", "DFT often gives a metal weak moments that the real one lacks, so this one's may not be real."]}, "run_times": {"this_property": ["Our DFT code, r²SCAN single point with density of states, 2 runs (14 atoms, 147 k-points, 676-point k-mesh for the density of states, spin-polarised): 84 to 94 s each on 16 vCPUs (AMD EPYC).", "Of these, the runs added for the analysis of the shells (methods run: r²SCAN) used 22 vCPU-minutes.", "Of these, the runs added for the analysis of the Fermi level (methods run: r²SCAN) used 25 vCPU-minutes.", "A calculation may also rest on runs that weren't added for it."]}}